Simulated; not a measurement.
{"formula": "YSc2HfN4", "space_group": "P2/m", "property": "relaxed structure and formation energy", "method": {"name": "r²SCAN", "program": "dft", "known_error": "On compounds other than oxides and halides in our tests, it missed measured formation enthalpies by 0.06 eV per atom and volumes by 1.6% on average. Its competing phases and elements may have used any of our builds. Put on one zero, their energies agreed within 0.13 meV per atom in nine of ten, but about one magnetic run in fifty ended in another state."}, "notes": ["A learned potential took the relaxation's first steps, and DFT finished it. No distortion of lower symmetry was looked for, except any that an order of spins or orbitals brings, so the crystal may be unstable against one.", "The values with spin–orbit coupling rest on a further run, with no atom moved. All the others leave it out.", "The hull is built from a list of measured and predicted phases of these elements, in the same method. Most of those were relaxed by a learned potential and then loosely by DFT, which in a few left the potential's cell as it was.", "In our tests the cohesive energies of 22 transition metals missed by 0.4 eV per atom on average, and a compound carries its elements' errors in proportion.", "The states at the Fermi level are averaged over about 0.1 eV.", "A label such as Sc1 counts that element's sites, in the structure's order.", "Our list of phases has no other structure of this formula, so none was compared."], "structure": {"cell": {"a": 5.611, "b": 3.252, "c": 5.659, "beta": 109.42}, "sites": [["Y", "1a", 0, 0, 0], ["Sc", "1e", 0.5, 0.5, 0], ["Sc", "1g", 0.5, 0, 0.5], ["Hf", "1f", 0, 0.5, 0.5], ["N", "2m", 0.2495, 0, 0.7387], ["N", "2n", 0.2565, 0.5, 0.2655]], "relaxed_in": "r²SCAN", "before_relaxation": {"source": "a calculated one from the Alexandria database", "space_group": "P2/m", "cell": {"a": 5.633, "b": 3.266, "c": 5.68, "beta": 109.36}, "sites": [["Y", "1a", 0, 0, 0], ["Sc", "1e", 0.5, 0.5, 0], ["Sc", "1g", 0.5, 0, 0.5], ["Hf", "1f", 0, 0.5, 0.5], ["N", "2m", 0.2491, 0, 0.7379], ["N", "2n", 0.2568, 0.5, 0.2658]]}}, "values": {"formation_energy_eV_per_atom": -2.066, "energy_above_hull_meV_per_atom": 50, "cohesive_energy_eV_per_atom": 6.78, "band_gap_eV": 0.0, "states_at_fermi_level_per_eV_per_atom": 0.15, "unenhanced_sommerfeld_coefficient_mJ_per_K2_per_mol_of_atoms": 0.34, "density_g_per_cm3": 7.05, "volume_Å3_per_atom": 12.17, "magnetic_order": "none", "formation_energy_with_spin_orbit_eV_per_atom": -2.065, "band_gap_with_spin_orbit_eV": 0.0, "states_at_fermi_level_with_spin_orbit_per_eV_per_atom": 0.15, "dimensions_of_bonding": 3, "is_polar": false, "nearest_neighbours_Å": {"Sc–N": 2.25, "Hf–N": 2.26, "Y–N": 2.35}, "neighbours": {"Y": "6 N at 2.35 Å, 6 Sc (4 at 3.24 and 2 at 3.26 Å), 2 Y at 3.25 Å and 4 Hf at 3.26 Å [YN₆ octahedron]", "Sc1": "6 N (4 at 2.33 and 2 at 2.34 Å), 4 Y at 3.24 Å, 6 Sc (2 at 3.25 and 4 at 3.26 Å) and 2 Hf at 3.26 Å [ScN₆ octahedron]", "Sc2": "6 N at 2.25 Å, 4 Hf at 3.24 Å, 6 Sc (2 at 3.25 and 4 at 3.26 Å) and 2 Y at 3.26 Å [ScN₆ octahedron]", "Hf": "6 N (2 at 2.26 and 4 at 2.27 Å), 6 Sc (4 at 3.24 and 2 at 3.26 Å), 2 Hf at 3.25 Å and 4 Y at 3.26 Å [HfN₆ octahedron]", "N1": "3 Sc (1 at 2.25 and 2 at 2.33 Å), 2 Hf at 2.27 Å and 1 Y at 2.35 Å", "N2": "3 Sc (2 at 2.25 and 1 at 2.34 Å), 1 Hf at 2.26 Å and 2 Y at 2.35 Å"}, "lowest_mixture_of_other_formulas": [{"formula": "Sc3HfN4", "space_group": "Cmmm", "share_of_atoms": 0.5, "formation_energy_eV_per_atom": -2.183, "structure_is_from": "Alexandria"}, {"formula": "Y5HfN6", "space_group": "C2/m", "share_of_atoms": 0.3, "formation_energy_eV_per_atom": -1.98, "structure_is_from": "Alexandria"}, {"formula": "Sc5Hf3N8", "space_group": "R-3m", "share_of_atoms": 0.2, "formation_energy_eV_per_atom": -2.153, "structure_is_from": "Alexandria"}], "energy_above_that_mixture_meV_per_atom": 50}, "notes_on_the_results": {"notes": ["Through its 6 N, Y shares edges with 2 Y, 6 Sc and 4 Hf, and corners with 6 Sc. Through its 6 N, Sc1 shares edges with 4 Y, 6 Sc and 2 Hf, and corners with 6 Hf. Through its 6 N, Sc2 shares edges with 2 Y, 6 Sc and 4 Hf, and corners with 6 Y. Through its 6 N, Hf shares edges with 4 Y, 6 Sc and 2 Hf, and corners with 6 Sc.", "The formation energy is relative to hcp Y (ferromagnetic in r²SCAN, unlike the real metal; the moments lower that metal by about 40 meV per Y atom), hcp Sc (ferromagnetic in r²SCAN, unlike the real metal; the moments lower that metal by about 40 meV per Sc atom), hcp Hf and N₂ molecules.", "No lower state came from starting with parallel spins."]}, "run_times": {"relaxation_and_ground_state": ["The learned potential PET-MAD, first guess at the structure, which DFT may not use (8 atoms): 14 s on 4 vCPUs (AMD EPYC).", "r²SCAN single point, 4 runs (8 atoms): from 11 s (96 k-points, spin-polarised) to 18 s (336 k-points, spin-polarised, light settings) on 4 vCPUs (AMD EPYC), summing to 55 s.", "r²SCAN single point (8 atoms, 960 k-points): 17 s on 16 vCPUs (Intel Xeon).", "r²SCAN relaxation, 2 runs (8 atoms): 10 s (384 k-points, 4 steps) and 15 s (960 k-points, 5 steps) on 16 vCPUs (AMD EPYC).", "r²SCAN single point with band energies (8 atoms, 432 k-points, bands at 562 k-points): 13 s on 16 vCPUs (AMD EPYC).", "r²SCAN single point with density of states (8 atoms, 225 k-points, 1,800-point k-mesh for the density of states): 8 s on 16 vCPUs (AMD EPYC).", "r²SCAN+SOC single point with density of states (8 atoms, 225 k-points, 1,800-point k-mesh for the density of states): 29 s on 16 vCPUs (AMD EPYC).", "Together these used 29 vCPU-minutes."]}}